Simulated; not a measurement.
{"formula": "CsPaMoO6", "space_group": "Imma", "property": "electric field gradients and quadrupole couplings", "method": {"name": "r²SCAN", "program": "dft", "known_error": "In our tests on 74 crystals, 83 quadrupole couplings of various elements lay typically 10% from the measured ones, and within 25% four times in five, though small ones can be far off."}, "notes": ["The gradients are for atoms at rest. Vzz is the tensor's principal value of largest size. A coupling is the size of eQVzz/h, for the isotope's tabulated quadrupole moment Q (Stone, IAEA, INDC(NDS)-0833, 2021). A site's number counts its element's sites in the structure's order. The gradients are calculated with harder PAW data than usual, which can change the gradients at elements other than Pa by about a tenth.", "Spin–orbit coupling is left out, which can move the gradients at and beside Pa. In our tests it moved some heavy elements' by next to nothing, and Bi's in Bi₂Se₃ by over half.", "The remaining notes are on the crystal's structure and ground state.", "Few compounds of Pa have been made, so a missing competing phase is likelier than usual.", "Where empty 5f levels set the gap, that in r²SCAN can be far narrower than a hybrid functional's, and we haven't tested it against measurement.", "With spin–orbit coupling a gap in r²SCAN is usually too narrow, so it needn't be nearer the real one than the gap without."], "caution": "Some of these results are doubtful; see the notes after them.", "values": {"sites": {"Cs": {"Vzz_1e21_V_per_m2": 0.54, "asymmetry": 0.05, "isotope": "133Cs", "quadrupole_coupling_size_MHz": 0.045, "highest_NQR_line_MHz": 0.01}, "Pa": {"Vzz_1e21_V_per_m2": -6.86, "asymmetry": 0.89, "Vzz_axis": "towards a neighbouring O"}, "Mo": {"Vzz_1e21_V_per_m2": 4.5, "asymmetry": 0.11, "isotope": "95Mo", "quadrupole_coupling_size_MHz": 2.39, "highest_NQR_line_MHz": 0.716}, "O1": {"Vzz_1e21_V_per_m2": 2.92, "asymmetry": 0.05, "isotope": "17O", "quadrupole_coupling_size_MHz": 1.81, "highest_NQR_line_MHz": 0.542}, "O2": {"Vzz_1e21_V_per_m2": -0.37, "asymmetry": 0.76, "isotope": "17O", "quadrupole_coupling_size_MHz": 0.228, "highest_NQR_line_MHz": 0.063}, "O3": {"Vzz_1e21_V_per_m2": -1.4, "asymmetry": 0.36, "isotope": "17O", "quadrupole_coupling_size_MHz": 0.867, "highest_NQR_line_MHz": 0.254}}}, "structure": {"cell": {"a": 7.445, "b": 7.907, "c": 10.846}, "sites": [["Cs", "4e", 0, 0.25, 0.6118], ["Pa", "4a", 0, 0, 0], ["Mo", "4c", 0.25, 0.25, 0.25], ["O", "4e", 0, 0.25, 0.292], ["O", "4e", 0, 0.25, 0.9229], ["O", "16j", 0.2076, 0.0791, 0.1299]], "relaxed_in": "r²SCAN", "starting_structure": "a calculated one from the Alexandria database"}, "ground_state": {"method": "r²SCAN", "program": "dft", "energy_above_hull_meV_per_atom": 78, "magnetic_order": "none"}, "notes_on_the_results": {"notes": ["Where the asymmetry is near 1, Vzz's sign and axis say little."]}, "run_times": {"this_property": ["r²SCAN single point with electric field gradients (18 atoms, 5×5×5 k-mesh, 800 eV cutoff): 3.2 min on 4 vCPUs (Intel Xeon)."]}}